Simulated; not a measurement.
{"formula": "MgGa6", "space_group": "P4/mmm", "property": "optical response and colour of a metal", "method": {"name": "r²SCAN", "program": "dft", "known_error": "In our tests on 21 metals, its reflectance near 633 nm missed the measured one by 4 percentage points in the median, but by 19 to 28 in copper, TiN and AuAl₂, and in an earlier test by 38 in VN."}, "notes": ["The spectrum is that of independent particles, without local fields or spin–orbit coupling. The free electrons' damping isn't calculated, but taken as 0.1 eV. The transitions between bands are smeared by 0.1 eV, and their lifetimes, which would smooth peaks and dips, are left out.", "A reflectance is a flat surface's at normal incidence, and the colour is that of its mirror reflection in daylight. They and ε are means over polarisations. The film is free-standing and has that mean ε, and the sunlight is AM1.5G. The sphere is far smaller than the wavelength, and a value for a range is a mean over photon energy.", "The lowest plasmon is taken as the first energy at which ε₁ rises through zero with an ε₂ under 2, or under 5 if that zero is sharp. The strongest peak of energy loss can lie far higher. Over 8 eV ε₁ often grazes zero, so the plasmon can be many eV wide, and another zero could have counted. Its energy hasn't been tested against measurement."], "values": {"unscreened_plasma_energy_of_free_electrons_eV": 8.91, "polarisation_of_plasmon_and_onset": "none, as they are those of the mean ε", "lowest_plasmon_eV": 13.68, "interband_onset_eV": null, "reflectance_percent": {"450 nm": 86, "550 nm": 85, "633 nm": 84, "650 nm": 84}, "permittivity_at_633_nm": {"ε1": -46, "ε2": 37}, "interband_ε2": {"0.5 eV": 82, "0.75 eV": 75, "1 eV": 68, "1.25 eV": 51, "1.5 eV": 52, "2 eV": 33, "3 eV": 9.0, "5 eV": 2.1}, "plasmonic_quality_−ε1/ε2_at_633_nm": 1.2, "colour_CIELAB": {"L*": 94, "a*": 0, "b*": -1, "C*": 1}, "sunlight_absorbed_by_an_opaque_piece_percent": 16, "daylight_through_a_10_nm_film_percent": 8, "width_of_hyperbolic_range_eV": 0.0, "absorption_of_a_small_sphere_in_water_um2_per_um3": {"400 to 700 nm": 4.1, "700 to 1350 nm": 1.7}, "mean_interband_ε2_from_800_to_2500_nm": 64}, "structure": {"cell": {"a": 4.054, "c": 7.879}, "sites": [["Mg", "1a", 0, 0, 0], ["Ga", "1b", 0, 0, 0.5], ["Ga", "1c", 0.5, 0.5, 0], ["Ga", "4i", 0, 0.5, 0.2705]], "relaxed_in": "r²SCAN", "starting_structure": "a calculated one from the Alexandria database"}, "ground_state": {"method": "r²SCAN", "program": "dft", "energy_above_hull_meV_per_atom": 103, "magnetic_order": "none"}, "notes_on_the_results": {"notes": ["With the transitions between bands, the lowest plasmon lies at 13.68 eV, where the mean ε₁ rises through zero and ε₂, with the free electrons' part, is 0.09.", "The mean ε₂ of the transitions between bands is already over 1 at 0.3 eV, the lowest energy that is looked at, so no onset is given. A clear window, in which it stays under 1 just above the plasmon, is looked for only where the plasmon lies under 5 eV.", "At 633 nm, depending on the polarisation, it reflects 83% across c and 87% along c, a contrast of 4 points.", "The absorption of a small sphere of it in water has no strong, clear peak between 0.5 and 5 eV, but rises to 42 μm² per μm³ by 5 eV. The sphere's plasmon needs ε₁ near −3.5 and a small ε₂.", "The remaining notes are on the crystal's structure and ground state.", "Another structure of this formula, one from Alexandria in space group P4/nbm, lies 40 meV per atom below the crystal."]}, "run_times": {"this_property": ["r²SCAN single point with independent-particle optics (7 atoms, 486 k-points, 87 bands, k·p interpolation between the k-points): 69 s on 4 vCPUs (AMD EPYC)."]}}